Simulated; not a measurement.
{"formula": "Mg2NiAg", "space_group": "P4/mmm", "property": "plasma frequency and Fermi velocity", "method": {"name": "r²SCAN", "program": "The DFT code and BoltzTraP2 26.3.1", "known_error": "In our tests on 28 metals, its plasma frequencies missed the measured ones by 13% in the median and were mostly too high, most of all in the magnets Fe and FeSn, at 1.7 and 2.6 times the measured."}, "notes": ["BoltzTraP2 interpolated the bands from 2640 irreducible k-points. The sums over the Fermi surface are at 300 K, without spin–orbit coupling. The plasma frequency is Drude's, unscreened. All electrons are taken to have one mean free path λ, which isn't calculated. Correlations that make electrons heavier are left out.", "These are the figures of the magnetic order that is given, and can change much with that order."], "caution": "The crystal's structure or ground state is in some doubt; see the notes after the results.", "structure": {"cell": {"a": 3.062, "c": 6.785}, "sites": [["Mg", "2g", 0, 0, 0.2217], ["Ni", "1c", 0.5, 0.5, 0], ["Ag", "1d", 0.5, 0.5, 0.5]], "relaxed_in": "r²SCAN", "starting_structure": "a calculated one, made by putting other elements into a structure from the Materials Project or the Crystallography Open Database and relaxing it with the learned potential PET-OMat"}, "values": {"plasma_frequency_eV": 6.45, "rms_fermi_velocity_1e5_m_per_s": 8.66, "resistivity_times_mean_free_path_1e-16_ohm_m2": 11.0, "lowest_plasma_frequency_eV": 6.35, "highest_plasma_frequency_eV": 6.64, "resistivity_times_mean_free_path_along_best_axis_1e-16_ohm_m2": 11.0, "resistivity_times_mean_free_path_along_worst_axis_1e-16_ohm_m2": 11.1}, "ground_state": {"method": "r²SCAN", "program": "dft", "energy_above_hull_meV_per_atom": 42, "magnetic_order": "antiferromagnetic", "kind_of_order_is_decided_in_this_method": false}, "notes_on_the_results": {"notes": ["The plasma frequency is 6.35 eV in the ab plane and 6.64 along c, with a root mean square of 6.45. On their own k-mesh, these sums have 0.34 states per eV and atom at the Fermi level.", "The resistivity times λ is 11.0 × 10⁻¹⁶ Ω m² in the ab plane and 11.1 along c, with a harmonic mean of 11.0.", "The remaining notes are on the crystal's structure and ground state.", "Learned potentials relaxed some other structures of this formula and put them higher, and DFT didn't calculate them, so one may still be lower.", "The magnetic order is undecided, since the lowest states are too close to rank with confidence. DFT often gives a metal weak moments that the real one lacks, so this one's may not be real."]}, "run_times": {"this_property": ["r²SCAN single point with band energies, 13 runs (8 atoms, 1,734 k-points, spin-polarised): from 18 s (bands at 320 k-points) to 35 s (bands at 660 k-points) on 16 vCPUs (AMD EPYC), summing to 5.5 min.", "BoltzTraP2, band interpolation and Boltzmann transport, 5 runs (8 atoms, 18 bands): from 39 s (77 irreducible k-points) to 2.2 min (2,640 irreducible k-points) on 4 vCPUs (AMD EPYC), summing to 5.2 min.", "Together these used 1.8 vCPU-hours."]}}